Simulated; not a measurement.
{"formula": "NiPd5Cu2", "space_group": "Pbam", "property": "Bader charges", "method": {"name": "r²SCAN, with Bader's analysis of the density", "program": "our DFT code", "known_error": "In our tests on over 100 crystals, our DFT code's and VASP's mean charges of an element differed by 0.01 e in the median, and by about 0.3 e at most, in perchlorates, where our DFT code's match a calculation with all the electrons."}, "notes": ["A Bader charge is not an oxidation state: in a salt it's usually smaller, and in an alloy it also counts how the atoms share the space.", "Our own script averages the atoms' charges, and gives any maximum of the density on a bond between two like atoms of a non-metal or metalloid to those atoms.", "Electrons between the atoms, as in an electride, count as an atom's unless the density has a maximum there.", "The remaining notes are on the crystal's structure and ground state.", "r²SCAN can give a metal moments that are too large, or that the real one lacks, and can choose the wrong order."], "values": {"mean_charges_e": {"Ni": 0.37, "Pd": -0.19, "Cu": 0.28}, "mean_basin_volumes_Å3": {"Ni": 10.9, "Pd": 15.3, "Cu": 11.0}}, "structure": {"cell": {"a": 5.333, "b": 10.58, "c": 3.883}, "sites": [["Ni", "2a", 0, 0, 0], ["Pd", "2c", 0, 0.5, 0], ["Pd", "4g", 0.0404, 0.2427, 0], ["Pd", "4h", 0.216, 0.8842, 0.5], ["Cu", "4h", 0.2188, 0.6292, 0.5]], "relaxed_in": "r²SCAN", "starting_structure": "a calculated one from the Alexandria database"}, "ground_state": {"method": "r²SCAN", "program": "our DFT code", "energy_above_hull_meV_per_atom": 18, "magnetic_order": "ferromagnetic"}, "run_times": {"this_property": ["Our DFT code, r²SCAN single point with Bader charges (16 atoms, 440 k-points, spin-polarised): 3.3 min on 16 vCPUs (Intel Xeon)."]}}